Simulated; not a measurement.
{"material": "amorphous SiO₂/largely crystalline HfO₂ with an oxide layer of 75% La and 25% Rb", "family": "dipole layers between amorphous silica and largely crystalline hafnia", "design": {"dopant": "Rb", "codopant": "La", "share": 75}, "added_cations_1e14_per_cm2": {"La": 5.44, "Rb": 1.81}, "method": "Learned potentials made this structure. NEP89 quenched the two films, and PET-MAD relaxed them, and then, with every mass set to 25 u, melted the middle of the stack at 5000 K, held it at 3200 K for 4.5 ps, cooled it to 1400 K in 9 ps and then to 100 K, and relaxed it. r²SCAN at 500 eV (PAW, Γ point, dipole correction) then relaxed it for up to 12 steps, towards 0.12 eV/Å. Atoms tagged 0 stayed where the potentials put them, and those tagged 2 moved as one body. The undoped stacks' and crystalline oxides' values were calculated beforehand in the DFT code, with the same PAW files. A threshold shift is the vacuum step of a blank, which is the same stack with a layer of HfO₂, less this stack's.", "check_against_measurements": "This method missed its check: for six elements, differences between mean shifts were 0.32 V off, where 0.25 was allowed and predicting no change gives 0.44. That supports a large change's direction, and not its size. The other quantities are unchecked. No measured shift was compared for Rb.", "limits": "There is no silicon channel, gate metal or fixed charge, and the layer was put at the interface by hand. The potentials have no explicit long-range electrostatics. PET-MAD's energies favour large dipoles more than r²SCAN's do, so it probably exaggerates differences between layers. The slab's free faces can set its gap. The melt's height is fixed by an assumed volume for each oxide, which the added thickness mostly repeats.", "note": "This is one small glass. Its step scatters from glass to glass by 0.6 to 1.2 V, depending on the layer, so only the mean of many is a prediction. A state's shares are as the DFT code divides it among the atoms, and another division would give other shares.", "zero_of_the_shifts": "The blank only adds HfO₂ to HfO₂, which should shift nothing, yet its vacuum step lies 0.26 ± 0.05 V from that of the stack with no layer, for an unknown cause. So the zero of these shifts is unsure by about that much, and those from the blank were mostly more negative than the measured ones.", "threshold_shift_of_all_cells_V": {"mean": -1.153, "standard_error": 0.085, "cells": 126, "mean_from_the_stack_with_no_layer": -0.885}, "r2SCAN": {"vacuum_step_hafnia_less_silica_eV": -0.95, "slab_gap_eV": 3.843, "highest_filled_state_shares": {"O": 0.94, "Si": 0.05, "Hf": 0.0, "Rb": 0.01, "La": 0.0}, "lowest_empty_state_shares": {"O": 0.41, "Si": 0.0, "Hf": 0.59, "Rb": 0.0, "La": 0.0}, "threshold_shift_V": -0.827, "largest_force_left_eV_per_angstrom": 0.086, "dopants": {"La": {"effective_coordination_number": 5.49, "oxygen_bond_angstrom": 2.409, "share_of_its_oxygens_on_Si": 0.36, "share_of_its_oxygens_on_Hf": 0.75}, "Rb": {"effective_coordination_number": 7.28, "oxygen_bond_angstrom": 3.002, "share_of_its_oxygens_on_Si": 0.86, "share_of_its_oxygens_on_Hf": 0.14}}, "Si_O_Si_bridges": 41, "oxygens_on_one_Si": 14, "O_O_bonds": 0}, "structure_from_the_learned_potentials": {"cell_angstrom": [10.5, 10.5, 30.0], "elements": "O O Si O Si Si Si O O O O Si O O O O O O O Si O Si O Si O Si Si O O Si O Si O O O O O Si O O Si O Si Si O O Si O O O O Si Si O O O Si O Si O O O O O O O O Si O Si Si O O O O O Hf O O Hf Hf Hf O O Hf O O O O O Hf O O Hf Hf Hf Hf O O O O O Hf O Hf O O O Hf O O O O O O O Hf Hf Hf Hf Hf O Hf Hf O O O O O O Hf O O Hf O O O Hf O O Hf O O O O O Rb O La O La La La La O O O O La O Rb O", "tags": "101011100100100101101010100100100100001110111010000001001110011101100010112121111111211222211212121111211221211222221111112121111111211112211111111111111111111111", "positions_angstrom": [[3.654, 1.37, 10.106], [4.858, 1.587, 7.711], [4.849, 6.654, 9.644], [4.294, 5.002, 6.789], [10.084, 1.513, 10.793], [2.624, 1.813, 11.315], [10.47, 9.79, 17.537], [9.667, 4.363, 6.194], [8.791, 8.791, 8.337], [9.288, 0.444, 9.839], [9.619, 6.216, 7.857], [8.195, 3.984, 6.815], [3.964, 5.589, 10.483], [8.882, 0.385, 5.242], [7.023, 5.058, 6.458], [1.193, 1.35, 10.723], [2.601, 3.229, 5.978], [7.404, 4.562, 13.856], [7.134, 2.671, 10.59], [2.325, 1.642, 6.079], [1.837, 3.014, 18.15], [7.65, 1.052, 6.088], [10.198, 8.762, 16.336], [9.894, 7.629, 8.594], [5.89, 6.713, 13.301], [5.708, 5.776, 7.046], [1.197, 8.036, 6.318], [10.17, 5.913, 12.354], [0.794, 8.129, 7.915], [0.125, 5.529, 6.763], [5.592, 7.631, 10.737], [8.999, 10.402, 8.343], [2.305, 1.253, 7.682], [2.625, 5.726, 12.828], [0.942, 1.291, 5.336], [7.701, 0.554, 7.64], [5.988, 5.991, 8.634], [3.509, 1.893, 8.588], [3.005, 0.96, 12.635], [8.01, 7.381, 11.864], [3.542, 4.818, 11.89], [0.524, 9.231, 5.465], [6.454, 7.74, 12.157], [5.89, 5.114, 13.723], [8.931, 0.1, 14.47], [8.339, 3.732, 8.411], [10.224, 0.258, 13.547], [3.242, 3.494, 8.598], [4.696, 9.592, 7.154], [5.389, 7.23, 6.385], [7.774, 2.646, 6.036], [4.857, 0.524, 6.453], [4.173, 8.086, 7.062], [8.31, 5.167, 10.572], [3.883, 7.493, 8.556], [3.593, 0.827, 5.47], [8.239, 3.621, 10.034], [8.333, 7.124, 17.458], [9.125, 6.383, 11.235], [1.544, 5.079, 7.423], [6.196, 0.616, 5.555], [9.66, 1.263, 12.342], [6.107, 7.871, 18.873], [9.973, 7.306, 10.164], [0.556, 6.672, 5.697], [3.011, 10.125, 15.059], [9.759, 3.045, 10.458], [10.387, 0.167, 5.822], [2.803, 8.039, 6.202], [2.924, 4.26, 7.193], [2.544, 0.939, 14.22], [10.269, 0.291, 7.433], [1.136, 3.866, 15.72], [8.469, 0.992, 21.945], [6.139, 4.515, 22.934], [9.505, 9.297, 18.785], [1.864, 6.261, 23.911], [5.083, 6.288, 21.429], [9.11, 3.155, 15.557], [1.335, 6.436, 20.294], [5.018, 6.174, 19.253], [4.444, 0.616, 16.292], [5.276, 4.942, 15.222], [1.423, 6.785, 18.308], [9.55, 1.012, 23.688], [5.099, 2.774, 21.281], [0.797, 0.937, 20.392], [6.138, 1.014, 22.941], [8.336, 2.762, 24.035], [3.194, 8.013, 23.872], [7.027, 6.267, 22.316], [10.172, 0.87, 17.361], [1.526, 9.573, 18.099], [1.865, 9.758, 23.914], [4.121, 8.009, 22.108], [7.028, 2.764, 22.316], [1.45, 2.824, 20.046], [8.334, 6.257, 24.031], [3.599, 0.603, 20.03], [5.767, 4.673, 18.253], [7.637, 2.823, 17.76], [0.97, 8.258, 20.839], [9.551, 4.513, 23.676], [4.205, 9.531, 17.554], [6.017, 2.726, 18.79], [3.19, 1.011, 23.862], [0.113, 2.755, 22.972], [4.6, 2.328, 17.356], [7.028, 9.765, 22.319], [8.584, 4.562, 21.945], [3.596, 8.146, 19.969], [8.333, 9.759, 24.041], [0.112, 6.26, 22.975], [0.112, 9.758, 22.984], [6.137, 8.014, 22.942], [0.825, 4.508, 24.748], [4.073, 4.496, 21.975], [4.141, 1.051, 22.027], [5.245, 9.651, 19.375], [9.075, 4.584, 19.925], [10.425, 2.983, 17.084], [3.394, 4.899, 20.039], [9.55, 8.013, 23.684], [10.261, 6.687, 16.899], [3.192, 4.514, 23.86], [9.857, 6.1, 15.094], [7.3, 9.515, 20.313], [2.746, 9.791, 22.104], [6.256, 0.712, 18.752], [9.776, 6.504, 19.804], [2.77, 7.969, 17.301], [5.116, 9.752, 21.493], [0.824, 1.013, 24.758], [8.181, 7.77, 19.453], [9.67, 4.821, 17.732], [6.117, 0.129, 15.521], [2.646, 6.32, 22.052], [1.863, 2.76, 23.909], [0.823, 8.007, 24.756], [8.467, 7.915, 21.916], [1.903, 9.836, 20.16], [0.588, 4.554, 20.678], [10.003, 2.854, 19.282], [2.654, 2.761, 21.943], [4.006, 6.488, 17.563], [4.937, 4.352, 12.628], [6.169, 0.104, 10.145], [7.292, 5.972, 20.194], [7.501, 4.707, 16.345], [2.727, 3.403, 11.578], [1.139, 7.344, 13.613], [10.148, 4.011, 13.822], [7.542, 9.047, 14.998], [8.71, 0.935, 19.534], [0.369, 9.396, 13.039], [7.483, 2.999, 20.338], [6.484, 9.182, 12.842], [0.922, 1.215, 14.227], [3.331, 4.166, 16.468], [1.846, 7.171, 15.805], [6.71, 1.82, 13.17], [3.414, 2.054, 15.028]]}, "structure_after_r2SCAN": {"cell_angstrom": [10.5, 10.5, 30.0], "elements": "O O Si O Si Si Si O O O O Si O O O O O O O Si O Si O Si O Si Si O O Si O Si O O O O O Si O O Si O Si Si O O Si O O O O Si Si O O O Si O Si O O O O O O O O Si O Si Si O O O O O Hf O O Hf Hf Hf O O Hf O O O O O Hf O O Hf Hf Hf Hf O O O O O Hf O Hf O O O Hf O O O O O O O Hf Hf Hf Hf Hf O Hf Hf O O O O O O Hf O O Hf O O O Hf O O Hf O O O O O Rb O La O La La La La O O O O La O Rb O", "tags": "101011100100100101101010100100100100001110111010000001001110011101100010112121111111211222211212121111211221211222221111112121111111211112211111111111111111111111", "positions_angstrom": [[3.604, 1.353, 10.099], [4.858, 1.587, 7.711], [4.839, 6.652, 9.626], [4.294, 5.002, 6.789], [10.004, 1.575, 10.783], [2.546, 1.836, 11.27], [10.229, 9.804, 17.419], [9.667, 4.363, 6.194], [8.791, 8.791, 8.337], [9.239, 0.49, 9.825], [9.619, 6.216, 7.857], [8.195, 3.984, 6.815], [3.919, 5.59, 10.412], [8.882, 0.385, 5.242], [7.023, 5.058, 6.458], [1.107, 1.404, 10.679], [2.601, 3.229, 5.978], [7.285, 4.514, 13.763], [7.05, 2.715, 10.576], [2.325, 1.642, 6.079], [1.642, 3.035, 18.066], [7.65, 1.052, 6.088], [9.934, 8.772, 16.222], [9.894, 7.629, 8.594], [5.844, 6.704, 13.232], [5.708, 5.776, 7.046], [1.197, 8.036, 6.318], [10.059, 5.888, 12.298], [0.794, 8.129, 7.915], [0.125, 5.529, 6.763], [5.553, 7.652, 10.704], [8.999, 10.402, 8.343], [2.305, 1.253, 7.682], [2.571, 5.779, 12.726], [0.942, 1.291, 5.336], [7.701, 0.554, 7.64], [5.988, 5.991, 8.634], [3.509, 1.893, 8.588], [2.888, 0.976, 12.591], [7.962, 7.452, 11.819], [3.465, 4.834, 11.808], [0.524, 9.231, 5.465], [6.398, 7.768, 12.125], [5.788, 5.106, 13.631], [8.787, 0.107, 14.394], [8.339, 3.732, 8.411], [10.092, 0.271, 13.495], [3.242, 3.494, 8.598], [4.696, 9.592, 7.154], [5.389, 7.23, 6.385], [7.774, 2.646, 6.036], [4.857, 0.524, 6.453], [4.173, 8.086, 7.062], [8.185, 5.23, 10.518], [3.883, 7.493, 8.556], [3.593, 0.827, 5.47], [8.156, 3.668, 10.026], [8.093, 7.121, 17.34], [9.034, 6.414, 11.191], [1.544, 5.079, 7.423], [6.196, 0.616, 5.555], [9.552, 1.323, 12.318], [5.865, 7.89, 18.754], [9.954, 7.312, 10.161], [0.556, 6.672, 5.697], [2.856, 10.117, 14.993], [9.668, 3.116, 10.498], [10.387, 0.167, 5.822], [2.803, 8.039, 6.202], [2.924, 4.26, 7.193], [2.401, 0.938, 14.165], [10.269, 0.291, 7.433], [0.926, 3.895, 15.609], [8.208, 1.005, 21.825], [5.877, 4.528, 22.809], [9.238, 9.315, 18.646], [1.602, 6.274, 23.786], [4.827, 6.306, 21.318], [8.888, 3.111, 15.52], [1.065, 6.459, 20.182], [4.771, 6.197, 19.136], [4.264, 0.632, 16.249], [5.135, 4.947, 15.111], [1.194, 6.807, 18.204], [9.288, 1.026, 23.564], [4.845, 2.786, 21.128], [0.538, 0.937, 20.281], [5.876, 1.027, 22.816], [8.073, 2.775, 23.91], [2.932, 8.026, 23.747], [6.765, 6.28, 22.191], [9.968, 0.886, 17.246], [1.275, 9.568, 17.979], [1.603, 9.771, 23.789], [3.854, 8.023, 21.986], [6.766, 2.777, 22.191], [1.203, 2.827, 19.941], [8.072, 6.27, 23.906], [3.345, 0.606, 19.922], [5.499, 4.69, 18.132], [7.388, 2.868, 17.738], [0.706, 8.281, 20.717], [9.289, 4.526, 23.551], [3.959, 9.54, 17.478], [5.744, 2.772, 18.739], [2.928, 1.024, 23.737], [-0.149, 2.768, 22.847], [4.372, 2.36, 17.285], [6.766, 9.778, 22.194], [8.331, 4.59, 21.824], [3.346, 8.155, 19.858], [8.071, 9.772, 23.916], [-0.15, 6.273, 22.85], [-0.15, 9.772, 22.859], [5.875, 8.028, 22.818], [0.563, 4.521, 24.623], [3.816, 4.516, 21.854], [3.878, 1.06, 21.909], [5.002, 9.664, 19.273], [8.843, 4.586, 19.805], [10.252, 3.001, 16.985], [3.166, 4.913, 19.924], [9.288, 8.026, 23.559], [10.046, 6.688, 16.773], [2.93, 4.528, 23.735], [9.571, 6.097, 15.003], [7.051, 9.532, 20.198], [2.484, 9.804, 21.985], [5.98, 0.75, 18.668], [9.52, 6.515, 19.688], [2.532, 7.987, 17.179], [4.856, 9.764, 21.388], [0.562, 1.026, 24.633], [7.932, 7.786, 19.33], [9.475, 4.833, 17.631], [5.946, 0.124, 15.532], [2.384, 6.328, 21.931], [1.601, 2.773, 23.784], [0.561, 8.02, 24.631], [8.207, 7.918, 21.792], [1.649, 9.85, 20.037], [0.34, 4.564, 20.569], [9.779, 2.864, 19.166], [2.4, 2.774, 21.827], [3.771, 6.515, 17.436], [4.855, 4.348, 12.529], [6.165, 0.129, 10.152], [7.029, 5.984, 20.07], [7.308, 4.713, 16.289], [2.651, 3.427, 11.496], [1.017, 7.347, 13.478], [9.84, 3.984, 13.736], [7.418, 9.043, 15.001], [8.449, 0.96, 19.396], [0.242, 9.43, 12.943], [7.25, 3.016, 20.25], [6.376, 9.201, 12.816], [0.783, 1.213, 14.192], [3.146, 4.182, 16.362], [1.584, 7.18, 15.696], [6.501, 1.784, 13.177], [3.268, 2.061, 14.957]]}, "run_times": ["melt and quench of 2 cells with the learned potential PET-MAD, 64 runs (162 atoms): 1,971 to 5,144 s each on 4 vCPUs (AMD EPYC, Intel Xeon).", "r²SCAN relaxation, 126 runs (162 atoms): 99 to 1,410 s each on 16 vCPUs (AMD EPYC, Intel Xeon).", "HSE06 single point, 4 runs (162 atoms): 381 to 1,614 s each on 16 vCPUs (AMD EPYC, Intel Xeon)."]}